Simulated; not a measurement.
{"formula": "PdPtAgB", "space_group": "R3m", "property": "plasma frequency and Fermi velocity", "method": {"name": "r²SCAN", "program": "The DFT code and BoltzTraP2 26.3.1", "known_error": "In our tests on 28 metals, its plasma frequencies missed the measured ones by 13% in the median and were mostly too high, most of all in the magnets Fe and FeSn, at 1.7 and 2.6 times the measured."}, "notes": ["BoltzTraP2 interpolated the bands from 438 irreducible k-points. The sums over the Fermi surface are at 300 K, without spin–orbit coupling. The plasma frequency is Drude's, unscreened. All electrons are taken to have one mean free path λ, which isn't calculated. Correlations that make electrons heavier are left out."], "structure": {"cell": {"a": 3.138, "c": 20.183}, "sites": [["Pd", "3a", 0, 0, 0], ["Pt", "3a", 0, 0, 0.2209], ["Ag", "3a", 0, 0, 0.7756], ["B", "3a", 0, 0, 0.6059]], "relaxed_in": "r²SCAN", "starting_structure": "a calculated one from the Alexandria database"}, "values": {"plasma_frequency_eV": 5.13, "rms_fermi_velocity_1e5_m_per_s": 8.47, "resistivity_times_mean_free_path_1e-16_ohm_m2": 16.5, "lowest_plasma_frequency_eV": 4.65, "highest_plasma_frequency_eV": 5.97, "resistivity_times_mean_free_path_along_best_axis_1e-16_ohm_m2": 14.2, "resistivity_times_mean_free_path_along_worst_axis_1e-16_ohm_m2": 18.0}, "ground_state": {"method": "r²SCAN", "program": "dft", "energy_above_hull_meV_per_atom": 80, "magnetic_order": "none"}, "notes_on_the_results": {"notes": ["The plasma frequency is 4.65 eV in the ab plane and 5.97 along c, with a root mean square of 5.13. On their own k-mesh, these sums have 0.20 states per eV and atom at the Fermi level.", "The resistivity times λ is 18.0 × 10⁻¹⁶ Ω m² in the ab plane and 14.2 along c, with a harmonic mean of 16.5."]}, "run_times": {"this_property": ["r²SCAN single point with band energies, 3 runs (4 atoms, 800 k-points): from 9 s (bands at 144 k-points) to 22 s (bands at 320 k-points) on 4 vCPUs (AMD EPYC), summing to 48 s.", "BoltzTraP2, band interpolation and Boltzmann transport, 2 runs (4 atoms, 3 bands): 7 s (144 irreducible k-points) and 7 s (438 irreducible k-points) on 4 vCPUs (AMD EPYC).", "Together these used 4.1 vCPU-minutes."]}}